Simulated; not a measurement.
{"formula": "K3AgMo2O8", "space_group": "P-3m1", "property": "orbital make-up of the electronic states", "method": {"name": "r²SCAN, with Löwdin's projections of the states", "program": "our DFT code", "known_error": "In our tests on 61 crystals, our DFT code and VASP agreed within 0.05 eV on a centre and 1 point on a share nine times in ten, but another choice of orbitals often changes a share by 10 to 60% of itself, and typically moves a centre by 0.1 eV, or by 0.3 for an early metal's d and 0.7 for a metal's p."}, "notes": ["Our DFT code projects the states on free atoms' orbitals, made orthogonal by Löwdin's method, and our own script averages over energy, so counts and shares are approximate.", "A shell's centre is the mean energy of the middle 80% of its filled states, over all its element's atoms, and its marks are the means around their 10% and 90% points. Its count includes its share of the bonds, so a formally empty shell has one too.", "What a shell has below the lowest energy that is counted, as in the 2s bands of N, O and F, is left out, so its count can be short.", "Energies are from the valence-band top, and states are counted down to −12 eV, or −17 for K 3p. A shell may have gaps between its marks, so its centre is a mean and needn't be a level. Weight in a distant band can pull a mark far out, and the centre too.", "The shares of the highest filled and the lowest empty state are means over any states that are degenerate with them. Those within 0.3 eV can differ, since a flatter band nearby can outweigh that state.", "The rest of the states lies in shells that aren't named, such as most elements' outer s, or in no orbital, as between the atoms. Most metals' empty p shells aren't projected on, so their neighbours' counts and shares take in part of that weight.", "The remaining notes are on the crystal's structure and ground state.", "r²SCAN puts Cu's and Ag's filled d levels too high, so such a compound's gap is typically 0.8 to 1.5 eV too narrow, and can close."], "structure": {"cell": {"a": 6.003, "c": 7.698}, "sites": [["K", "1a", 0, 0, 0], ["K", "2d", "1/3", "2/3", 0.3512], ["Ag", "1b", 0, 0, 0.5], ["Mo", "2d", "1/3", "2/3", 0.7938], ["O", "2d", "1/3", "2/3", 0.0218], ["O", "6i", 0.1747, 0.8253, 0.7087]], "relaxed_in": "r²SCAN", "starting_structure": "a calculated one from the Alexandria database"}, "values": {"filled_shells": {"K 3p": {"electrons_per_atom": 6.0, "centre_eV": -12.35, "lower_mark_eV": -12.5, "upper_mark_eV": -12.0}, "Ag 4d": {"electrons_per_atom": 9.9, "centre_eV": -1.08, "lower_mark_eV": -3.1, "upper_mark_eV": -0.1}, "Mo 4d": {"electrons_per_atom": 3.5, "centre_eV": -4.47, "lower_mark_eV": -4.9, "upper_mark_eV": -3.7}, "O 2p": {"electrons_per_atom": 4.8, "centre_eV": -2.78, "lower_mark_eV": -4.7, "upper_mark_eV": -1.3}}, "shares_within_0.3_eV_of_the_valence_band_top_percent": {"Ag 4d": 68, "O 2p": 24, "Mo 4d": 4, "the rest": 5}, "shares_within_0.3_eV_of_the_conduction_band_bottom_percent": {"Mo 4d": 53, "O 2p": 34, "the rest": 13}, "shares_of_the_highest_filled_state_percent": {"Ag 4d": 66, "O 2p": 27, "Mo 4d": 3, "the rest": 4}, "shares_of_the_lowest_empty_state_percent": {"Mo 4d": 51, "O 2p": 29, "Ag 4d": 1, "the rest": 20}}, "ground_state": {"method": "r²SCAN", "program": "our DFT code", "energy_above_hull_meV_per_atom": 14, "magnetic_order": "none"}, "notes_on_the_results": {"notes": ["The highest energy at which K 3p holds most of the states is −11.99 eV, and the next band begins 6.80 eV above that."]}, "run_times": {"this_property": ["Our DFT code, r²SCAN single point with density of states (14 atoms, 100 k-points, 968-point k-mesh for the density of states): 11 s on 16 vCPUs (Intel Xeon)."]}}